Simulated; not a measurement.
{"material": "amorphous Y₀.₇Ca₀.₃O₁.₃₅ on GaN", "family": "amorphous insulators on GaN and silicon carbide", "design": {"channel": "GaN", "host": "Y", "guest": "Ca", "share": 0.3, "nitrogen": 0}, "what": "one periodic stack of amorphous Y₀.₇Ca₀.₃O₁.₃₅ and GaN(0001), with two interfaces", "formula": "Ca14Ga120Y32H18N120O71", "method": "Quenched from the melt with the learned potential PET-MAD, and partly relaxed in r²SCAN with the channel's inner planes held. The barriers use this stack's line-up, HSE06 edges for the channel, and dielectric-dependent PBE0 edges for the vibrating glass. The channel is two mirrored halves, whose backs are capped with hydrogen and face each other across a gap.", "check_against_measurements": {"summary": "Barriers for holes were compared with 18 photoemission values from three groups, mostly of simple oxides on GaN. A change of insulator within one group's values was 0.63 eV off, against 1.03 eV for predicting no change, but among the metal oxides alone it was hardly better than predicting no change. Barriers for electrons failed the same check (1.6 eV off, no better than no change), and oxynitrides, the interface's own dipole and the other properties are unchecked.", "properties": {"barrier for holes": {"bar": "missed, with an error in a change of 0.63 eV, where 0.5 was allowed and predicting no change gives 1.03", "least_change_taken_as_resolved": "0.65 eV"}}, "failed": {"barrier for electrons": "an error in a change of 1.63 eV, against a bar of 0.50 and 1.60 for predicting no change"}}, "known_limit": "Against 12 measured cases on GaN and SiC, ten of this method's conduction edges were within about 0.8 eV, as often high as low. MgO's was about 3 eV too low, and that of an oxide of Al and Ti 1.5 eV too high. So a change in the barrier for electrons between insulators was no better than predicting none.", "caveats": ["By our own rule, a cell is partly crystallised if its cations' strongest Bragg peak is over half a perfect crystal's. Glassy ones have 0.15 to 0.4 of it, and some lie between.", "The hybrid's gaps of these glasses can miss those of real films by about 2 eV either way. Silica's is 9.9 eV against a measured 8.9 (Afanas'ev and Stesmans, 2000), and MgO's barriers on GaN are 2.3 eV for holes and 0.1 for electrons, against a measured 1.2 and 2.8 (Supardan and colleagues, 2019)."], "quench_ps": 13.8, "partly_crystallised": false, "strongest_bragg_peak_of_the_cations": 0.438, "barriers_ev": {"electrons": 1.259, "holes": 1.123}, "r2scan_gap_at_one_k_point_ev": 2.413, "largest_force_left_ev_angstrom": 0.075, "structure_from_learned_potential": {"lattice_angstrom": [[9.567, 5.524, 0.0], [-9.567, 5.524, 0.0], [0.0, 0.0, 48.664]], "sites_fractional": [["Ga", 0.9964, 0.4976, 0.5776], ["Ga", 0.1681, 0.8341, 0.5684], ["Ga", 0.0006, 0.9949, 0.5788], ["Ga", 0.1624, 0.3261, 0.5774], ["Ga", 0.3324, 0.6577, 0.5772], ["Ga", 0.3329, 0.1751, 0.5777], ["Ga", 0.5084, 0.5066, 0.5783], ["Ga", 0.6621, 0.8348, 0.5779], ["Ga", 0.488, 0.9856, 0.5769], ["Ga", 0.6606, 0.3272, 0.5776], ["Ga", 0.8372, 0.6662, 0.5781], ["Ga", 0.8326, 0.1646, 0.5701], ["N", 0.1657, 0.6637, 0.5638], ["N", 0.3328, 0.006, 0.5627], ["N", 0.1628, 0.1614, 0.5634], ["N", 0.3325, 0.4921, 0.5638], ["N", 0.4933, 0.826, 0.5626], ["N", 0.5011, 0.3351, 0.5635], ["N", 0.6751, 0.6747, 0.5636], ["N", 0.8354, 0.9984, 0.564], ["N", 0.6597, 0.1574, 0.5643], ["N", 0.8289, 0.4947, 0.5641], ["N", 0.9994, 0.8309, 0.5624], ["N", 0.9986, 0.3338, 0.5628], ["Ga", 0.167, 0.6643, 0.5227], ["Ga", 0.3352, 0.0034, 0.5224], ["Ga", 0.1663, 0.1659, 0.5237], ["Ga", 0.334, 0.4985, 0.5239], ["Ga", 0.4995, 0.832, 0.5232], ["Ga", 0.5, 0.3344, 0.5237], ["Ga", 0.6675, 0.6674, 0.5239], ["Ga", 0.8335, 0.9975, 0.5231], ["Ga", 0.6644, 0.1659, 0.523], ["Ga", 0.8324, 0.4996, 0.5239], ["Ga", 0.9975, 0.833, 0.5224], ["Ga", 0.0018, 0.3348, 0.5225], ["N", 0.0, 0.5, 0.51], ["N", 0.1667, 0.8333, 0.51], ["N", 0.0, 0.0, 0.51], ["N", 0.1667, 0.3333, 0.51], ["N", 0.3333, 0.6667, 0.51], ["N", 0.3333, 0.1667, 0.51], ["N", 0.5, 0.5, 0.51], ["N", 0.6667, 0.8333, 0.51], ["N", 0.5, 0.0, 0.51], ["N", 0.6667, 0.3333, 0.51], ["N", 0.8333, 0.6667, 0.51], ["N", 0.8333, 0.1667, 0.51], ["Ga", 0.0, 0.5, 0.4698], ["Ga", 0.1667, 0.8333, 0.4698], ["Ga", 0.0, 0.0, 0.4698], ["Ga", 0.1667, 0.3333, 0.4698], ["Ga", 0.3333, 0.6667, 0.4698], ["Ga", 0.3333, 0.1667, 0.4698], ["Ga", 0.5, 0.5, 0.4698], ["Ga", 0.6667, 0.8333, 0.4698], ["Ga", 0.5, 0.0, 0.4698], ["Ga", 0.6667, 0.3333, 0.4698], ["Ga", 0.8333, 0.6667, 0.4698], ["Ga", 0.8333, 0.1667, 0.4698], ["N", 0.1667, 0.6667, 0.4567], ["N", 0.3333, 1.0, 0.4567], ["N", 0.1667, 0.1667, 0.4567], ["N", 0.3333, 0.5, 0.4567], ["N", 0.5, 0.8333, 0.4567], ["N", 0.5, 0.3333, 0.4567], ["N", 0.6667, 0.6667, 0.4567], ["N", 0.8333, 1.0, 0.4567], ["N", 0.6667, 0.1667, 0.4567], ["N", 0.8333, 0.5, 0.4567], ["N", 0.0, 0.8333, 0.4567], ["N", 1.0, 0.3333, 0.4567], ["Ga", 0.1667, 0.6667, 0.4165], ["Ga", 0.3333, 1.0, 0.4165], ["Ga", 0.1667, 0.1667, 0.4165], ["Ga", 0.3333, 0.5, 0.4165], ["Ga", 0.5, 0.8333, 0.4165], ["Ga", 0.5, 0.3333, 0.4165], ["Ga", 0.6667, 0.6667, 0.4165], ["Ga", 0.8333, 1.0, 0.4165], ["Ga", 0.6667, 0.1667, 0.4165], ["Ga", 0.8333, 0.5, 0.4165], ["Ga", 0.0, 0.8333, 0.4165], ["Ga", 1.0, 0.3333, 0.4165], ["N", 0.0, 0.5, 0.4033], ["N", 0.1667, 0.8333, 0.4033], ["N", 0.0, 0.0, 0.4033], ["N", 0.1667, 0.3333, 0.4033], ["N", 0.3333, 0.6667, 0.4033], ["N", 0.3333, 0.1667, 0.4033], ["N", 0.5, 0.5, 0.4033], ["N", 0.6667, 0.8333, 0.4033], ["N", 0.5, 0.0, 0.4033], ["N", 0.6667, 0.3333, 0.4033], ["N", 0.8333, 0.6667, 0.4033], ["N", 0.8333, 0.1667, 0.4033], ["Ga", 0.0, 0.5, 0.3631], ["Ga", 0.1667, 0.8333, 0.3631], ["Ga", 0.0, 0.0, 0.3631], ["Ga", 0.1667, 0.3333, 0.3631], ["Ga", 0.3333, 0.6667, 0.3631], ["Ga", 0.3333, 0.1667, 0.3631], ["Ga", 0.5, 0.5, 0.3631], ["Ga", 0.6667, 0.8333, 0.3631], ["Ga", 0.5, 0.0, 0.3631], ["Ga", 0.6667, 0.3333, 0.3631], ["Ga", 0.8333, 0.6667, 0.3631], ["Ga", 0.8333, 0.1667, 0.3631], ["N", 0.1667, 0.6667, 0.3499], ["N", 0.3333, 1.0, 0.3499], ["N", 0.1667, 0.1667, 0.3499], ["N", 0.3333, 0.5, 0.3499], ["N", 0.5, 0.8333, 0.3499], ["N", 0.5, 0.3333, 0.3499], ["N", 0.6667, 0.6667, 0.3499], ["N", 0.8333, 1.0, 0.3499], ["N", 0.6667, 0.1667, 0.3499], ["N", 0.8333, 0.5, 0.3499], ["N", 0.0, 0.8333, 0.3499], ["N", 1.0, 0.3333, 0.3499], ["H", 0.3333, 1.0, 0.329], ["H", 0.1667, 0.1667, 0.329], ["H", 0.3333, 0.5, 0.329], ["H", 0.5, 0.8333, 0.329], ["H", 0.6667, 0.6667, 0.329], ["H", 0.6667, 0.1667, 0.329], ["H", 0.8333, 0.5, 0.329], ["H", 0.0, 0.8333, 0.329], ["H", 1.0, 0.3333, 0.329], ["Ga", 0.9971, 0.4967, 0.9993], ["Ga", 0.1708, 0.8343, 0.9983], ["Ga", 0.0003, 0.9999, 0.9999], ["Ga", 0.1649, 0.3341, 0.9996], ["Ga", 0.3339, 0.6681, 1.0], ["Ga", 0.3326, 0.1658, 1.0], ["Ga", 0.5023, 0.4983, 0.0006], ["Ga", 0.6675, 0.8323, 0.0083], ["Ga", 0.5045, 0.0004, 0.9988], ["Ga", 0.6684, 0.3309, 0.0004], ["Ga", 0.8383, 0.669, 0.0004], ["Ga", 0.8331, 0.164, 0.9995], ["N", 0.1664, 0.665, 0.0128], ["N", 0.3373, 0.0007, 0.0126], ["N", 0.1669, 0.1678, 0.013], ["N", 0.3353, 0.5006, 0.0126], ["N", 0.5004, 0.8335, 0.0137], ["N", 0.5004, 0.3317, 0.0132], ["N", 0.668, 0.6651, 0.014], ["N", 0.8346, 0.9987, 0.0143], ["N", 0.6677, 0.165, 0.0135], ["N", 0.8323, 0.4998, 0.0135], ["N", 0.0041, 0.8355, 0.0132], ["N", 0.9992, 0.3311, 0.0133], ["Ga", 0.1659, 0.6665, 0.0528], ["Ga", 0.3336, 0.9999, 0.0527], ["Ga", 0.1671, 0.1673, 0.0531], ["Ga", 0.3332, 0.4998, 0.053], ["Ga", 0.4979, 0.8337, 0.0543], ["Ga", 0.5, 0.3325, 0.0533], ["Ga", 0.667, 0.6645, 0.0545], ["Ga", 0.8359, 0.0023, 0.0544], ["Ga", 0.6668, 0.1664, 0.0532], ["Ga", 0.8334, 0.4996, 0.0533], ["Ga", 0.0013, 0.8338, 0.053], ["Ga", 0.0001, 0.3334, 0.0531], ["N", 0.0, 0.5, 0.0665], ["N", 0.1667, 0.8333, 0.0665], ["N", 0.0, 0.0, 0.0665], ["N", 0.1667, 0.3333, 0.0665], ["N", 0.3333, 0.6667, 0.0665], ["N", 0.3333, 0.1667, 0.0665], ["N", 0.5, 0.5, 0.0665], ["N", 0.6667, 0.8333, 0.0665], ["N", 0.5, 0.0, 0.0665], ["N", 0.6667, 0.3333, 0.0665], ["N", 0.8333, 0.6667, 0.0665], ["N", 0.8333, 0.1667, 0.0665], ["Ga", 0.0, 0.5, 0.1067], ["Ga", 0.1667, 0.8333, 0.1067], ["Ga", 0.0, 0.0, 0.1067], ["Ga", 0.1667, 0.3333, 0.1067], ["Ga", 0.3333, 0.6667, 0.1067], ["Ga", 0.3333, 0.1667, 0.1067], ["Ga", 0.5, 0.5, 0.1067], ["Ga", 0.6667, 0.8333, 0.1067], ["Ga", 0.5, 0.0, 0.1067], ["Ga", 0.6667, 0.3333, 0.1067], ["Ga", 0.8333, 0.6667, 0.1067], ["Ga", 0.8333, 0.1667, 0.1067], ["N", 0.1667, 0.6667, 0.1199], ["N", 0.3333, 1.0, 0.1199], ["N", 0.1667, 0.1667, 0.1199], ["N", 0.3333, 0.5, 0.1199], ["N", 0.5, 0.8333, 0.1199], ["N", 0.5, 0.3333, 0.1199], ["N", 0.6667, 0.6667, 0.1199], ["N", 0.8333, 1.0, 0.1199], ["N", 0.6667, 0.1667, 0.1199], ["N", 0.8333, 0.5, 0.1199], ["N", 0.0, 0.8333, 0.1199], ["N", 1.0, 0.3333, 0.1199], ["Ga", 0.1667, 0.6667, 0.1601], ["Ga", 0.3333, 1.0, 0.1601], ["Ga", 0.1667, 0.1667, 0.1601], ["Ga", 0.3333, 0.5, 0.1601], ["Ga", 0.5, 0.8333, 0.1601], ["Ga", 0.5, 0.3333, 0.1601], ["Ga", 0.6667, 0.6667, 0.1601], ["Ga", 0.8333, 1.0, 0.1601], ["Ga", 0.6667, 0.1667, 0.1601], ["Ga", 0.8333, 0.5, 0.1601], ["Ga", 0.0, 0.8333, 0.1601], ["Ga", 1.0, 0.3333, 0.1601], ["N", 0.0, 0.5, 0.1733], ["N", 0.1667, 0.8333, 0.1733], ["N", 0.0, 0.0, 0.1733], ["N", 0.1667, 0.3333, 0.1733], ["N", 0.3333, 0.6667, 0.1733], ["N", 0.3333, 0.1667, 0.1733], ["N", 0.5, 0.5, 0.1733], ["N", 0.6667, 0.8333, 0.1733], ["N", 0.5, 0.0, 0.1733], ["N", 0.6667, 0.3333, 0.1733], ["N", 0.8333, 0.6667, 0.1733], ["N", 0.8333, 0.1667, 0.1733], ["Ga", 0.0, 0.5, 0.2135], ["Ga", 0.1667, 0.8333, 0.2135], ["Ga", 0.0, 0.0, 0.2135], ["Ga", 0.1667, 0.3333, 0.2135], ["Ga", 0.3333, 0.6667, 0.2135], ["Ga", 0.3333, 0.1667, 0.2135], ["Ga", 0.5, 0.5, 0.2135], ["Ga", 0.6667, 0.8333, 0.2135], ["Ga", 0.5, 0.0, 0.2135], ["Ga", 0.6667, 0.3333, 0.2135], ["Ga", 0.8333, 0.6667, 0.2135], ["Ga", 0.8333, 0.1667, 0.2135], ["N", 0.1667, 0.6667, 0.2266], ["N", 0.3333, 1.0, 0.2266], ["N", 0.1667, 0.1667, 0.2266], ["N", 0.3333, 0.5, 0.2266], ["N", 0.5, 0.8333, 0.2266], ["N", 0.5, 0.3333, 0.2266], ["N", 0.6667, 0.6667, 0.2266], ["N", 0.8333, 1.0, 0.2266], ["N", 0.6667, 0.1667, 0.2266], ["N", 0.8333, 0.5, 0.2266], ["N", 0.0, 0.8333, 0.2266], ["N", 1.0, 0.3333, 0.2266], ["H", 0.3333, 1.0, 0.2476], ["H", 0.1667, 0.1667, 0.2476], ["H", 0.3333, 0.5, 0.2476], ["H", 0.5, 0.8333, 0.2476], ["H", 0.6667, 0.6667, 0.2476], ["H", 0.6667, 0.1667, 0.2476], ["H", 0.8333, 0.5, 0.2476], ["H", 0.0, 0.8333, 0.2476], ["H", 1.0, 0.3333, 0.2476], ["O", 0.3187, 0.6262, 0.6142], ["Y", 0.2975, 0.7539, 0.8229], ["O", 0.2405, 0.353, 0.6654], ["O", 0.56, 0.5428, 0.6137], ["O", 0.2913, 0.3786, 0.7923], ["O", 0.9776, 0.4803, 0.9624], ["O", 0.9807, 0.7926, 0.7479], ["Y", 0.1655, 0.171, 0.9376], ["O", 0.9775, 0.0621, 0.6801], ["Y", 0.1381, 0.1346, 0.6415], ["O", 0.7021, 0.7901, 0.792], ["O", 0.4323, 0.5199, 0.8565], ["Ca", 0.9672, 0.366, 0.8282], ["O", 0.5088, 0.9499, 0.7905], ["O", 0.1758, 0.8332, 0.9613], ["O", 0.6438, 0.1975, 0.7219], ["O", 0.3178, 0.3478, 0.9067], ["Ca", 0.1382, 0.6431, 0.9389], ["O", 0.854, 0.1791, 0.8999], ["Y", 0.8382, 0.289, 0.7463], ["Y", 0.4685, 0.1241, 0.6376], ["O", 0.011, 0.8044, 0.8534], ["Y", 0.4804, 0.5869, 0.8095], ["Ca", 0.9613, 0.089, 0.8732], ["O", 0.1561, 0.5656, 0.8449], ["Y", 0.6738, 0.947, 0.8147], ["Y", 0.2409, 0.2106, 0.8182], ["O", 0.7538, 0.8164, 0.7206], ["Y", 0.3535, 0.5081, 0.9401], ["O", 0.6138, 0.3078, 0.9071], ["O", 0.0075, 0.7509, 0.6824], ["Ca", 0.8215, 0.0004, 0.932], ["O", 0.0461, 0.0133, 0.9069], ["O", 0.7062, 0.1593, 0.8275], ["O", 0.5148, 0.9938, 0.961], ["O", 0.5065, 0.777, 0.8374], ["O", 0.3218, 0.4259, 0.7302], ["O", 0.2583, 0.0248, 0.6611], ["O", 0.6458, 0.8606, 0.6141], ["O", 0.0232, 0.6931, 0.9073], ["Y", 0.5014, 0.3882, 0.8791], ["Y", 0.07, 0.609, 0.698], ["Ca", 0.1185, 0.8126, 0.6426], ["O", 0.5206, 0.5073, 0.9625], ["Y", 0.2336, 0.4692, 0.8724], ["O", 0.6271, 0.8386, 0.91], ["Y", 0.1939, 0.4507, 0.761], ["O", 0.2225, 0.6739, 0.6639], ["Ca", 0.8398, 0.3014, 0.9377], ["O", 0.584, 0.4965, 0.7868], ["O", 0.9945, 0.0082, 0.9625], ["O", 0.9014, 0.4408, 0.6741], ["O", 0.485, 0.2827, 0.84], ["O", 0.708, 0.6168, 0.843], ["Ca", 0.7319, 0.7388, 0.6359], ["Y", 0.1823, 0.9819, 0.7643], ["O", 0.3253, 0.9491, 0.7351], ["O", 0.1213, 0.2915, 0.6137], ["Y", 0.7009, 0.4571, 0.8181], ["Y", 0.8754, 0.6176, 0.8745], ["O", 0.8297, 0.6771, 0.9631], ["Ca", 0.6981, 0.2084, 0.8737], ["O", 0.4188, 0.9428, 0.6124], ["Y", 0.1533, 0.4732, 0.6393], ["O", 0.34, 0.9475, 0.8428], ["O", 0.3399, 0.2, 0.6155], ["O", 0.0721, 0.0179, 0.8017], ["O", 0.1879, 0.6277, 0.7386], ["Ca", 0.438, 0.3468, 0.7561], ["O", 0.8841, 0.676, 0.615], ["Y", 0.6859, 0.5062, 0.9398], ["O", 0.1768, 0.3458, 0.9613], ["Y", 0.0176, 0.6257, 0.7672], ["O", 0.0151, 0.2868, 0.7324], ["O", 0.2063, 0.8042, 0.7855], ["O", 0.6738, 0.5876, 0.8985], ["Y", 0.9011, 0.8234, 0.8195], ["O", 0.1648, 0.0858, 0.7269], ["O", 0.8222, 0.1383, 0.9631], ["Ca", 0.5683, 0.6185, 0.7002], ["O", 0.5969, 0.7725, 0.6687], ["O", 0.0052, 0.9648, 0.6155], ["O", 0.8884, 0.4891, 0.732], ["O", 0.3266, 0.1674, 0.9615], ["O", 0.799, 0.9156, 0.8479], ["Y", 0.459, 0.8054, 0.6418], ["O", 0.8672, 0.6327, 0.7952], ["Y", 0.479, 0.0997, 0.8151], ["Y", 0.8129, 0.4822, 0.6373], ["Y", 0.4279, 0.0676, 0.6991], ["O", 0.6278, 0.5027, 0.7299], ["O", 0.9755, 0.4111, 0.7828], ["Y", 0.153, 0.2532, 0.7059], ["O", 0.6613, 0.3204, 0.9623], ["Y", 0.7059, 0.4094, 0.7001], ["O", 0.3633, 0.1565, 0.7865], ["O", 0.3956, 0.9805, 0.9077], ["O", 0.3504, 0.6797, 0.9622], ["O", 0.6509, 0.3011, 0.6153], ["O", 0.5272, 0.9977, 0.6694], ["Y", 0.4794, 0.1429, 0.9388], ["O", 0.2971, 0.6172, 0.9085], ["O", 0.5152, 0.2633, 0.6755], ["O", 0.6834, 0.5451, 0.6672], ["O", 0.3461, 0.6449, 0.7869], ["O", 0.9934, 0.4873, 0.615], ["Ca", 0.7287, 0.9768, 0.6876], ["Y", 0.4495, 0.8382, 0.9269], ["Y", 0.6265, 0.7369, 0.8707], ["O", 0.113, 0.2699, 0.8481], ["Ca", 0.1987, 0.9008, 0.8803], ["O", 0.8228, 0.4256, 0.8529], ["Y", 0.371, 0.8145, 0.7578], ["Ca", 0.0052, 0.8352, 0.9388], ["Y", 0.7482, 0.6807, 0.7579], ["Y", 0.9778, 0.8949, 0.7071], ["Ca", 0.4612, 0.4035, 0.6473]]}, "structure_after_r2scan": {"lattice_angstrom": [[9.567, 5.524, 0.0], [-9.567, 5.524, 0.0], [0.0, 0.0, 48.664]], "sites_fractional": [["Ga", 0.995, 0.4979, 0.5775], ["Ga", 0.1685, 0.835, 0.569], ["Ga", 0.0025, 0.9956, 0.5789], ["Ga", 0.1618, 0.3272, 0.5775], ["Ga", 0.3322, 0.6583, 0.5774], ["Ga", 0.3328, 0.1766, 0.5777], ["Ga", 0.5084, 0.506, 0.5783], ["Ga", 0.6611, 0.8355, 0.5781], ["Ga", 0.4884, 0.9873, 0.577], ["Ga", 0.6608, 0.3274, 0.5773], ["Ga", 0.8362, 0.6672, 0.5782], ["Ga", 0.8333, 0.1653, 0.5708], ["N", 0.1655, 0.6641, 0.5638], ["N", 0.3327, 0.007, 0.5629], ["N", 0.1629, 0.163, 0.5634], ["N", 0.3327, 0.4928, 0.564], ["N", 0.4928, 0.827, 0.5627], ["N", 0.5013, 0.3355, 0.5633], ["N", 0.6739, 0.6752, 0.5637], ["N", 0.836, 0.999, 0.5643], ["N", 0.6605, 0.1578, 0.5642], ["N", 0.8284, 0.496, 0.564], ["N", 0.9995, 0.8313, 0.5625], ["N", 0.9983, 0.3346, 0.5628], ["Ga", 0.167, 0.6645, 0.5229], ["Ga", 0.3351, 0.0035, 0.5226], ["Ga", 0.1663, 0.1661, 0.5238], ["Ga", 0.334, 0.4985, 0.5241], ["Ga", 0.4993, 0.8321, 0.5233], ["Ga", 0.5, 0.3344, 0.5237], ["Ga", 0.6676, 0.6677, 0.524], ["Ga", 0.8337, 0.9978, 0.5235], ["Ga", 0.6646, 0.1659, 0.5231], ["Ga", 0.8323, 0.4999, 0.524], ["Ga", 0.9975, 0.8329, 0.5226], ["Ga", 0.0016, 0.3348, 0.5227], ["N", 0.0, 0.5, 0.51], ["N", 0.1667, 0.8333, 0.51], ["N", 0.0, 0.0, 0.51], ["N", 0.1667, 0.3333, 0.51], ["N", 0.3333, 0.6667, 0.51], ["N", 0.3333, 0.1667, 0.51], ["N", 0.5, 0.5, 0.51], ["N", 0.6667, 0.8333, 0.51], ["N", 0.5, 0.0, 0.51], ["N", 0.6667, 0.3333, 0.51], ["N", 0.8333, 0.6667, 0.51], ["N", 0.8333, 0.1667, 0.51], ["Ga", 0.0, 0.5, 0.4698], ["Ga", 0.1667, 0.8333, 0.4698], ["Ga", 0.0, 0.0, 0.4698], ["Ga", 0.1667, 0.3333, 0.4698], ["Ga", 0.3333, 0.6667, 0.4698], ["Ga", 0.3333, 0.1667, 0.4698], ["Ga", 0.5, 0.5, 0.4698], ["Ga", 0.6667, 0.8333, 0.4698], ["Ga", 0.5, 0.0, 0.4698], ["Ga", 0.6667, 0.3333, 0.4698], ["Ga", 0.8333, 0.6667, 0.4698], ["Ga", 0.8333, 0.1667, 0.4698], ["N", 0.1667, 0.6667, 0.4567], ["N", 0.3333, 1.0, 0.4567], ["N", 0.1667, 0.1667, 0.4567], ["N", 0.3333, 0.5, 0.4567], ["N", 0.5, 0.8333, 0.4567], ["N", 0.5, 0.3333, 0.4567], ["N", 0.6667, 0.6667, 0.4567], ["N", 0.8333, 1.0, 0.4567], ["N", 0.6667, 0.1667, 0.4567], ["N", 0.8333, 0.5, 0.4567], ["N", 0.0, 0.8333, 0.4567], ["N", 1.0, 0.3333, 0.4567], ["Ga", 0.1667, 0.6667, 0.4165], ["Ga", 0.3333, 1.0, 0.4165], ["Ga", 0.1667, 0.1667, 0.4165], ["Ga", 0.3333, 0.5, 0.4165], ["Ga", 0.5, 0.8333, 0.4165], ["Ga", 0.5, 0.3333, 0.4165], ["Ga", 0.6667, 0.6667, 0.4165], ["Ga", 0.8333, 1.0, 0.4165], ["Ga", 0.6667, 0.1667, 0.4165], ["Ga", 0.8333, 0.5, 0.4165], ["Ga", 0.0, 0.8333, 0.4165], ["Ga", 1.0, 0.3333, 0.4165], ["N", 0.0, 0.5, 0.4033], ["N", 0.1667, 0.8333, 0.4033], ["N", 0.0, 0.0, 0.4033], ["N", 0.1667, 0.3333, 0.4033], ["N", 0.3333, 0.6667, 0.4033], ["N", 0.3333, 0.1667, 0.4033], ["N", 0.5, 0.5, 0.4033], ["N", 0.6667, 0.8333, 0.4033], ["N", 0.5, 0.0, 0.4033], ["N", 0.6667, 0.3333, 0.4033], ["N", 0.8333, 0.6667, 0.4033], ["N", 0.8333, 0.1667, 0.4033], ["Ga", 0.0, 0.5, 0.3631], ["Ga", 0.1667, 0.8333, 0.3631], ["Ga", 0.0, 0.0, 0.3631], ["Ga", 0.1667, 0.3333, 0.3631], ["Ga", 0.3333, 0.6667, 0.3631], ["Ga", 0.3333, 0.1667, 0.3631], ["Ga", 0.5, 0.5, 0.3631], ["Ga", 0.6667, 0.8333, 0.3631], ["Ga", 0.5, 0.0, 0.3631], ["Ga", 0.6667, 0.3333, 0.3631], ["Ga", 0.8333, 0.6667, 0.3631], ["Ga", 0.8333, 0.1667, 0.3631], ["N", 0.1667, 0.6667, 0.3499], ["N", 0.3333, 1.0, 0.3499], ["N", 0.1667, 0.1667, 0.3499], ["N", 0.3333, 0.5, 0.3499], ["N", 0.5, 0.8333, 0.3499], ["N", 0.5, 0.3333, 0.3499], ["N", 0.6667, 0.6667, 0.3499], ["N", 0.8333, 1.0, 0.3499], ["N", 0.6667, 0.1667, 0.3499], ["N", 0.8333, 0.5, 0.3499], ["N", 0.0, 0.8333, 0.3499], ["N", 1.0, 0.3333, 0.3499], ["H", 0.3333, 1.0, 0.329], ["H", 0.1667, 0.1667, 0.329], ["H", 0.3333, 0.5, 0.329], ["H", 0.5, 0.8333, 0.329], ["H", 0.6667, 0.6667, 0.329], ["H", 0.6667, 0.1667, 0.329], ["H", 0.8333, 0.5, 0.329], ["H", 0.0, 0.8333, 0.329], ["H", 1.0, 0.3333, 0.329], ["Ga", 0.9983, 0.498, 0.0007], ["Ga", 0.1703, 0.8344, 0.9979], ["Ga", 0.0004, 0.0022, 0.999], ["Ga", 0.1669, 0.3378, 0.9992], ["Ga", 0.3341, 0.6697, 0.9997], ["Ga", 0.3325, 0.1675, 0.9998], ["Ga", 0.5036, 0.5003, 0.9995], ["Ga", 0.6676, 0.8332, 0.0078], ["Ga", 0.5052, 0.0039, 0.9984], ["Ga", 0.6694, 0.3349, 0.9998], ["Ga", 0.8373, 0.6736, 0.0007], ["Ga", 0.8341, 0.1676, 0.9996], ["N", 0.1677, 0.6674, 0.013], ["N", 0.3368, 0.0017, 0.0121], ["N", 0.1669, 0.1698, 0.0125], ["N", 0.3369, 0.5031, 0.0125], ["N", 0.5011, 0.8365, 0.0132], ["N", 0.5007, 0.3333, 0.0129], ["N", 0.6664, 0.666, 0.0144], ["N", 0.835, 0.0005, 0.0138], ["N", 0.6682, 0.1685, 0.0133], ["N", 0.8328, 0.5036, 0.0133], ["N", 0.0059, 0.8391, 0.0129], ["N", 0.0008, 0.3318, 0.0137], ["Ga", 0.1663, 0.667, 0.0529], ["Ga", 0.3334, 1.0, 0.0525], ["Ga", 0.1669, 0.1675, 0.0528], ["Ga", 0.3336, 0.5001, 0.0527], ["Ga", 0.498, 0.834, 0.0539], ["Ga", 0.5001, 0.3329, 0.053], ["Ga", 0.6665, 0.6644, 0.0544], ["Ga", 0.836, 0.0024, 0.0541], ["Ga", 0.6666, 0.1669, 0.053], ["Ga", 0.8331, 0.5001, 0.0532], ["Ga", 0.0017, 0.8346, 0.0528], ["Ga", 0.0005, 0.3332, 0.0532], ["N", 0.0, 0.5, 0.0665], ["N", 0.1667, 0.8333, 0.0665], ["N", 0.0, 0.0, 0.0665], ["N", 0.1667, 0.3333, 0.0665], ["N", 0.3333, 0.6667, 0.0665], ["N", 0.3333, 0.1667, 0.0665], ["N", 0.5, 0.5, 0.0665], ["N", 0.6667, 0.8333, 0.0665], ["N", 0.5, 0.0, 0.0665], ["N", 0.6667, 0.3333, 0.0665], ["N", 0.8333, 0.6667, 0.0665], ["N", 0.8333, 0.1667, 0.0665], ["Ga", 0.0, 0.5, 0.1067], ["Ga", 0.1667, 0.8333, 0.1067], ["Ga", 0.0, 0.0, 0.1067], ["Ga", 0.1667, 0.3333, 0.1067], ["Ga", 0.3333, 0.6667, 0.1067], ["Ga", 0.3333, 0.1667, 0.1067], ["Ga", 0.5, 0.5, 0.1067], ["Ga", 0.6667, 0.8333, 0.1067], ["Ga", 0.5, 0.0, 0.1067], ["Ga", 0.6667, 0.3333, 0.1067], ["Ga", 0.8333, 0.6667, 0.1067], ["Ga", 0.8333, 0.1667, 0.1067], ["N", 0.1667, 0.6667, 0.1199], ["N", 0.3333, 1.0, 0.1199], ["N", 0.1667, 0.1667, 0.1199], ["N", 0.3333, 0.5, 0.1199], ["N", 0.5, 0.8333, 0.1199], ["N", 0.5, 0.3333, 0.1199], ["N", 0.6667, 0.6667, 0.1199], ["N", 0.8333, 1.0, 0.1199], ["N", 0.6667, 0.1667, 0.1199], ["N", 0.8333, 0.5, 0.1199], ["N", 0.0, 0.8333, 0.1199], ["N", 1.0, 0.3333, 0.1199], ["Ga", 0.1667, 0.6667, 0.1601], ["Ga", 0.3333, 1.0, 0.1601], ["Ga", 0.1667, 0.1667, 0.1601], ["Ga", 0.3333, 0.5, 0.1601], ["Ga", 0.5, 0.8333, 0.1601], ["Ga", 0.5, 0.3333, 0.1601], ["Ga", 0.6667, 0.6667, 0.1601], ["Ga", 0.8333, 1.0, 0.1601], ["Ga", 0.6667, 0.1667, 0.1601], ["Ga", 0.8333, 0.5, 0.1601], ["Ga", 0.0, 0.8333, 0.1601], ["Ga", 1.0, 0.3333, 0.1601], ["N", 0.0, 0.5, 0.1733], ["N", 0.1667, 0.8333, 0.1733], ["N", 0.0, 0.0, 0.1733], ["N", 0.1667, 0.3333, 0.1733], ["N", 0.3333, 0.6667, 0.1733], ["N", 0.3333, 0.1667, 0.1733], ["N", 0.5, 0.5, 0.1733], ["N", 0.6667, 0.8333, 0.1733], ["N", 0.5, 0.0, 0.1733], ["N", 0.6667, 0.3333, 0.1733], ["N", 0.8333, 0.6667, 0.1733], ["N", 0.8333, 0.1667, 0.1733], ["Ga", 0.0, 0.5, 0.2135], ["Ga", 0.1667, 0.8333, 0.2135], ["Ga", 0.0, 0.0, 0.2135], ["Ga", 0.1667, 0.3333, 0.2135], ["Ga", 0.3333, 0.6667, 0.2135], ["Ga", 0.3333, 0.1667, 0.2135], ["Ga", 0.5, 0.5, 0.2135], ["Ga", 0.6667, 0.8333, 0.2135], ["Ga", 0.5, 0.0, 0.2135], ["Ga", 0.6667, 0.3333, 0.2135], ["Ga", 0.8333, 0.6667, 0.2135], ["Ga", 0.8333, 0.1667, 0.2135], ["N", 0.1667, 0.6667, 0.2266], ["N", 0.3333, 1.0, 0.2266], ["N", 0.1667, 0.1667, 0.2266], ["N", 0.3333, 0.5, 0.2266], ["N", 0.5, 0.8333, 0.2266], ["N", 0.5, 0.3333, 0.2266], ["N", 0.6667, 0.6667, 0.2266], ["N", 0.8333, 1.0, 0.2266], ["N", 0.6667, 0.1667, 0.2266], ["N", 0.8333, 0.5, 0.2266], ["N", 0.0, 0.8333, 0.2266], ["N", 1.0, 0.3333, 0.2266], ["H", 0.3333, 1.0, 0.2476], ["H", 0.1667, 0.1667, 0.2476], ["H", 0.3333, 0.5, 0.2476], ["H", 0.5, 0.8333, 0.2476], ["H", 0.6667, 0.6667, 0.2476], ["H", 0.6667, 0.1667, 0.2476], ["H", 0.8333, 0.5, 0.2476], ["H", 0.0, 0.8333, 0.2476], ["H", 1.0, 0.3333, 0.2476], ["O", 0.3175, 0.6281, 0.6143], ["Y", 0.2977, 0.7709, 0.823], ["O", 0.2396, 0.3607, 0.6651], ["O", 0.5626, 0.54, 0.6136], ["O", 0.291, 0.3953, 0.7915], ["O", 0.9821, 0.4747, 0.9642], ["O", 0.9801, 0.8095, 0.7485], ["Y", 0.1676, 0.1779, 0.9372], ["O", 0.9781, 0.0733, 0.6799], ["Y", 0.1385, 0.1425, 0.642], ["O", 0.7086, 0.8087, 0.7933], ["O", 0.429, 0.5314, 0.8558], ["Ca", 0.9702, 0.3812, 0.8272], ["O", 0.5103, 0.9648, 0.791], ["O", 0.169, 0.825, 0.9606], ["O", 0.6461, 0.2159, 0.7224], ["O", 0.3116, 0.3544, 0.9056], ["Ca", 0.1224, 0.6325, 0.9385], ["O", 0.8564, 0.187, 0.9002], ["Y", 0.841, 0.3051, 0.7463], ["Y", 0.4674, 0.1294, 0.6376], ["O", 0.0134, 0.8095, 0.8565], ["Y", 0.4784, 0.6031, 0.8099], ["Ca", 0.9646, 0.1012, 0.8737], ["O", 0.1604, 0.5768, 0.8436], ["Y", 0.6752, 0.9621, 0.8155], ["Y", 0.2448, 0.2304, 0.8181], ["O", 0.7513, 0.8313, 0.7209], ["Y", 0.3612, 0.5178, 0.9394], ["O", 0.61, 0.314, 0.9052], ["O", 0.0089, 0.7658, 0.6837], ["Ca", 0.8092, 0.0034, 0.9328], ["O", 0.0657, 0.022, 0.9046], ["O", 0.7079, 0.1756, 0.8272], ["O", 0.5125, 0.0021, 0.9604], ["O", 0.5052, 0.7917, 0.8375], ["O", 0.3251, 0.445, 0.7291], ["O", 0.2607, 0.0376, 0.6617], ["O", 0.6433, 0.8607, 0.6141], ["O", 0.9288, 0.6187, 0.917], ["Y", 0.4974, 0.3995, 0.8794], ["Y", 0.0706, 0.6219, 0.698], ["Ca", 0.1114, 0.8241, 0.6431], ["O", 0.5247, 0.5111, 0.9617], ["Y", 0.2302, 0.4782, 0.8722], ["O", 0.6129, 0.8491, 0.9102], ["Y", 0.1972, 0.4713, 0.7603], ["O", 0.2187, 0.681, 0.6631], ["Ca", 0.8416, 0.3115, 0.9377], ["O", 0.5848, 0.5152, 0.7871], ["O", 0.9948, 0.0134, 0.9612], ["O", 0.9005, 0.4543, 0.674], ["O", 0.4821, 0.2981, 0.8393], ["O", 0.7101, 0.631, 0.844], ["Ca", 0.7248, 0.7375, 0.6367], ["Y", 0.1822, 0.9986, 0.765], ["O", 0.3267, 0.9698, 0.7356], ["O", 0.1168, 0.2945, 0.6137], ["Y", 0.7012, 0.4735, 0.818], ["Y", 0.865, 0.6215, 0.8755], ["O", 0.8246, 0.6988, 0.9642], ["Ca", 0.7069, 0.2274, 0.8733], ["O", 0.4198, 0.948, 0.6124], ["Y", 0.1491, 0.4783, 0.6394], ["O", 0.3423, 0.9689, 0.8417], ["O", 0.3403, 0.2063, 0.6153], ["O", 0.076, 0.0304, 0.8039], ["O", 0.1891, 0.6478, 0.7385], ["Ca", 0.438, 0.3654, 0.7564], ["O", 0.8796, 0.6786, 0.6152], ["Y", 0.7076, 0.5244, 0.9384], ["O", 0.1853, 0.3538, 0.961], ["Y", 0.0174, 0.6428, 0.7671], ["O", 0.0203, 0.3106, 0.7314], ["O", 0.2066, 0.8206, 0.7856], ["O", 0.6579, 0.5965, 0.8988], ["Y", 0.9033, 0.8359, 0.8217], ["O", 0.1585, 0.1013, 0.7281], ["O", 0.8213, 0.1456, 0.9631], ["Ca", 0.5607, 0.6268, 0.7014], ["O", 0.5906, 0.7759, 0.6689], ["O", 0.0179, 0.9694, 0.6154], ["O", 0.8905, 0.505, 0.7318], ["O", 0.3251, 0.1689, 0.9613], ["O", 0.798, 0.9274, 0.8493], ["Y", 0.453, 0.8092, 0.6423], ["O", 0.8681, 0.6495, 0.7957], ["Y", 0.4823, 0.1185, 0.8143], ["Y", 0.8064, 0.4833, 0.6371], ["Y", 0.4339, 0.0837, 0.6994], ["O", 0.6291, 0.5181, 0.7306], ["O", 0.9776, 0.4285, 0.782], ["Y", 0.1524, 0.2676, 0.7059], ["O", 0.6654, 0.3307, 0.9616], ["Y", 0.7087, 0.4269, 0.7005], ["O", 0.3646, 0.1752, 0.7861], ["O", 0.3761, 0.9859, 0.9085], ["O", 0.3478, 0.6824, 0.962], ["O", 0.6513, 0.2998, 0.6148], ["O", 0.5241, 0.0025, 0.6701], ["Y", 0.4826, 0.156, 0.9383], ["O", 0.2858, 0.6211, 0.9083], ["O", 0.5252, 0.2746, 0.6742], ["O", 0.6805, 0.5554, 0.6677], ["O", 0.3484, 0.6633, 0.7865], ["O", 0.9874, 0.4871, 0.6148], ["Ca", 0.7261, 0.982, 0.687], ["Y", 0.4316, 0.8428, 0.9272], ["Y", 0.6196, 0.7486, 0.8714], ["O", 0.1102, 0.2807, 0.8476], ["Ca", 0.2125, 0.9569, 0.8774], ["O", 0.8247, 0.4406, 0.8519], ["Y", 0.3718, 0.8336, 0.7579], ["Ca", 0.0045, 0.8386, 0.9386], ["Y", 0.7486, 0.6986, 0.7589], ["Y", 0.9772, 0.9095, 0.708], ["Ca", 0.459, 0.4094, 0.648]]}, "definitions": "The barrier for holes is the channel's valence edge less the insulator's, and that for electrons is the insulator's conduction edge less the channel's. By our own rule, the glass's valence edge passes over one filled level for every 20 anions, which in oxides usually puts it 0.2 to 0.7 eV under the highest, and with nitrogen can put it further. Its conduction edge passes over up to as many empty levels that are spread over fewer than ten atoms.", "run_times": ["r²SCAN and HSE06 on the channel's crystal (4 atoms): 11 s on 16 vCPUs (Intel Xeon).", "melt, quench and vibrations of the glass with PET-MAD, 6 runs (101 atoms): 851 to 2,012 s each on 4 vCPUs (AMD EPYC, Intel Xeon).", "r²SCAN relaxation of the glass in the DFT code, 6 runs (101 atoms): 153 to 250 s each on 16 vCPUs (AMD EPYC, Intel Xeon).", "levels of the glass in the DFT code, once with HSE06 and twice with dielectric-dependent PBE0, 6 runs (101 atoms): 224 to 438 s each on 16 vCPUs (AMD EPYC, Intel Xeon).", "melt and quench of the insulator on the channel with PET-MAD, 10 runs (285 atoms): 1,092 to 7,835 s each on 16 vCPUs (AMD EPYC, Intel Xeon).", "r²SCAN relaxation of the stack in the DFT code, 10 runs (375 atoms): 367 to 908 s each on 16 vCPUs (AMD EPYC, Intel Xeon)."]}